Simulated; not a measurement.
{"formula": "LaAuBi", "space_group": "R-3m", "property": "plasma frequency and Fermi velocity", "method": {"name": "r²SCAN+rVV10", "program": "The DFT code and BoltzTraP2 26.3.1", "known_error": "In our tests on 28 metals, its plasma frequencies missed the measured ones by 13% in the median and were mostly too high, most of all in the magnets Fe and FeSn, at 1.7 and 2.6 times the measured."}, "notes": ["BoltzTraP2 interpolated the bands from 6944 irreducible k-points. The sums over the Fermi surface are at 300 K, without spin–orbit coupling. The plasma frequency is Drude's, unscreened. All electrons are taken to have one mean free path λ, which isn't calculated. Correlations that make electrons heavier are left out."], "caution": "The crystal's structure or ground state is in some doubt; see the notes after the results.", "structure": {"cell": {"a": 4.936, "c": 24.678}, "sites": [["La", "6c", 0, 0, 0.2419], ["Au", "6c", 0, 0, 0.3757], ["Bi", "3a", 0, 0, 0], ["Bi", "3b", 0, 0, 0.5]], "relaxed_in": "r²SCAN+rVV10", "starting_structure": "a calculated one from the Alexandria database"}, "values": {"plasma_frequency_eV": 2.82, "rms_fermi_velocity_1e5_m_per_s": 5.63, "resistivity_times_mean_free_path_1e-16_ohm_m2": 38.2, "lowest_plasma_frequency_eV": 2.72, "highest_plasma_frequency_eV": 2.87, "resistivity_times_mean_free_path_along_best_axis_1e-16_ohm_m2": 36.0, "resistivity_times_mean_free_path_along_worst_axis_1e-16_ohm_m2": 39.4}, "ground_state": {"method": "r²SCAN+rVV10", "program": "dft", "energy_above_hull_meV_per_atom": 59, "magnetic_order": "none"}, "notes_on_the_results": {"notes": ["The plasma frequency is 2.87 eV in the ab plane and 2.72 along c, with a root mean square of 2.82. On their own k-mesh, these sums have 0.28 states per eV and atom at the Fermi level.", "The resistivity times λ is 39.4 × 10⁻¹⁶ Ω m² in the ab plane and 36.0 along c, with a harmonic mean of 38.2.", "The remaining notes are on the crystal's structure and ground state.", "Another structure of this formula, one built by analogy with a form of LaAuSb, in space group P6_3/mmc, lies 29 meV per atom below the crystal.", "Spin–orbit coupling takes the ground state's density of states at the Fermi level from 0.26 to 0.18 per eV per atom."]}, "run_times": {"this_property": ["r²SCAN+rVV10 single point with band energies (6 atoms, 256 k-points, bands at 58 k-points): 15 s on 4 vCPUs (AMD EPYC).", "r²SCAN+rVV10 single point with band energies, 14 runs (6 atoms, 256 k-points): from 10 s (bands at 132 k-points) to 28 s (bands at 1,736 k-points) on 16 vCPUs (AMD EPYC), summing to 4.0 min.", "BoltzTraP2, band interpolation and Boltzmann transport, 5 runs (6 atoms, 6 bands): from 6 s (58 irreducible k-points) to 38 s (2,480 irreducible k-points) on 4 vCPUs (AMD EPYC), summing to 66 s.", "BoltzTraP2, band interpolation and Boltzmann transport (6 atoms, 6 bands, 6,944 irreducible k-points): 3.4 min on 32 vCPUs (AMD EPYC).", "Together these used 3.0 vCPU-hours."]}}